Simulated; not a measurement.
{"formula": "CsHoZnSe3", "space_group": "Cmcm", "property": "lattice thermal conductivity", "of": {"temperature_K": 300}, "method": {"name": "the phonons' Boltzmann equation with three-phonon, four-phonon and isotope scattering, and wave-like tunnelling between branches, on forces from r²SCAN+rVV10", "program": "Our DFT code, phono3py 4.13 and FourPhonon 1.3, with our own scripts for the force constants", "known_error": "In our test of r²SCAN near 300 K on 44 crystals that are bonded in three dimensions, it lay typically 13% above single crystals' measured values and 50% above polycrystals', and one in ten was off by a factor of 2."}, "notes": ["The conductivity is a mean over directions, for the perfect lattice as it is at 0 K, whether or not that survives to this temperature.", "The force constants were fitted to the forces in 118 randomly displaced supercells, with Born charges found by perturbation theory in our DFT code with r²SCAN.", "The strongest bonds set the cubic forces' share, which says little of a loosely held atom.", "The carriers' medians are weighted by the heat that each mode carries, and that of the free path needn't be the product of the other two. These medians follow whichever modes still carry the heat, so more scattering can raise them.", "The carriers' speed along a direction is only its part that way, and the figures that name no direction are of the mean.", "Branches are counted from the lowest at each wavevector.", "The phonons' mesh has 750 wavevectors, and a listed mode's share of the heat is that of all its equivalent wavevectors together. The modes nearest Γ also stand for the longer waves that the mesh misses, so their shares, and those of the lowest frequencies, depend on the mesh.", "Tunnelling between branches is in the conductivity, and is left out of the shares of the heat and of the medians.", "The 4f levels of Ho, which scatter phonons and hold heat in a real crystal, are left out.", "An element's sites are numbered in the order in which the structure lists them.", "Wavevectors q are in the reciprocal axes of the conventional cell. After ≡ comes the shortest equivalent one.", "Our tests of these vibrations against measurement had no crystal with a partly filled 4f shell in the core.", "The remaining notes are on the crystal's structure and ground state.", "Ho is calculated as trivalent, with its 4f electrons held in the core, so their moment and levels are left out. Its PAW file is pslibrary's, regenerated with an added f projector that was set by agreement with VASP.", "The gap in r²SCAN+rVV10 is usually too narrow, but the 4f levels that are left out, above all Pr's and Tb's, can really lie inside a wide gap, and make the real one narrower still."], "caution": "Some of these results are doubtful; see the notes after them.", "structure": {"cell": {"a": 4.105, "b": 15.796, "c": 10.836}, "sites": [["Cs", "4c", 0, 0.2588, 0.25], ["Ho", "4a", 0, 0, 0], ["Zn", "4c", 0, 0.5407, 0.25], ["Se", "4c", 0, 0.946, 0.25], ["Se", "8f", 0, 0.3813, 0.5572]], "relaxed_in": "r²SCAN+rVV10", "starting_structure": "a measured one from the Crystallography Open Database"}, "values": {"conductivity_W_per_m_K": 1.6, "conductivity_by_axis_W_per_m_K": {"a": 2.7, "b": 0.7, "c": 1.5}, "isotopically_pure_conductivity_W_per_m_K": 1.6, "conductivity_in_100_nm_grains_W_per_m_K": 1.3, "conductivity_by_axis_within_one_100_nm_grain_W_per_m_K": {"a": 2.1, "b": 0.51, "c": 1.2}, "frequency_below_which_heat_is_carried_in_100_nm_grains_cm-1": {"50%": 46, "90%": 134}, "percent_of_heat_by_the_lowest_three_branches_in_100_nm_grains": 45, "lattice_thermal_diffusivity_mm2_per_s": 1.2, "isochoric_heat_capacity_MJ_per_m3_K": 1.37, "heat_carriers": {"median_free_path_nm": 16, "median_speed_km_per_s": 1.5, "median_lifetime_ps": 11, "percent_of_heat_capacity_that_carries_half_the_heat": 2.2}, "heat_carriers_along_the_best_direction": {"median_speed_km_per_s": 1.3, "median_lifetime_ps": 11, "percent_of_heat_capacity_that_carries_half_the_heat": 1.8}, "heat_carriers_along_the_worst_direction": {"median_speed_km_per_s": 1.1, "median_lifetime_ps": 16, "percent_of_heat_capacity_that_carries_half_the_heat": 0.36}, "frequency_below_which_heat_is_carried_cm-1": {"50%": 39, "90%": 102}, "percent_of_heat_by_frequency_cm-1": {"0 to 20": 19, "20 to 40": 31, "40 to 60": 23, "60 to 80": 10, "80 to 100": 5, "100 to 120": 2, "120 to 140": 2, "140 to 160": 2, "over 160": 4}, "percent_of_heat_by_branch": {"1": 13, "2": 17, "3": 24, "4": 9, "5": 5, "6": 3, "7 to 36": 28}, "modes_that_carry_the_most_heat": [{"branch": 3, "at": "q = (1/15, 0, 0)", "equivalent_wavevectors": 2, "frequency_cm-1": 19, "speed_km_per_s": 3.5, "lifetime_ps": 79, "percent_of_heat": 3.8}, {"branch": 3, "at": "q = (1/15, 1/5, 0)", "equivalent_wavevectors": 4, "frequency_cm-1": 22, "speed_km_per_s": 3.3, "lifetime_ps": 25, "percent_of_heat": 1.7}, {"branch": 2, "at": "q = (0, 0, 1/5)", "equivalent_wavevectors": 2, "frequency_cm-1": 13, "speed_km_per_s": 2.0, "lifetime_ps": 78, "percent_of_heat": 1.5}, {"branch": 3, "at": "q = (0, 1/5, 0)", "equivalent_wavevectors": 2, "frequency_cm-1": 11, "speed_km_per_s": 2.6, "lifetime_ps": 82, "percent_of_heat": 1.5}, {"branch": 2, "at": "q = (1/15, 0, 1/5)", "equivalent_wavevectors": 4, "frequency_cm-1": 19, "speed_km_per_s": 2.2, "lifetime_ps": 43, "percent_of_heat": 1.4}, {"branch": 3, "at": "q = (1/15, 1/5, 1/5)", "equivalent_wavevectors": 8, "frequency_cm-1": 29, "speed_km_per_s": 2.7, "lifetime_ps": 16, "percent_of_heat": 1.4}, {"branch": 2, "at": "q = (1/15, 0, 0)", "equivalent_wavevectors": 2, "frequency_cm-1": 11, "speed_km_per_s": 2.1, "lifetime_ps": 81, "percent_of_heat": 1.4}, {"branch": 2, "at": "q = (1/15, 1/5, 1/5)", "equivalent_wavevectors": 8, "frequency_cm-1": 21, "speed_km_per_s": 2.1, "lifetime_ps": 25, "percent_of_heat": 1.3}], "heat_capacity_weighted_anharmonic_linewidth_percent_of_frequency": 1.8, "cubic_forces_at_classical_thermal_displacements_percent_of_harmonic": 20, "four_phonon_percent_of_heat_carrying_phonons_scattering": 12, "tunnelling_percent_of_conductivity": 5}, "ground_state": {"method": "r²SCAN+rVV10", "program": "our DFT code", "energy_above_hull_meV_per_atom": 0, "magnetic_order_without_4f_moments": "none"}, "notes_on_the_results": {"notes": ["The conductivity would be 16% higher without four-phonon scattering, and 2% lower in the relaxation-time approximation.", "Our own correction for the longest sound waves, which phono3py's mesh samples poorly, gives 9% of the conductivity.", "The grains' walls are taken to scatter every phonon. The conductivity in grains includes 0.08 W/(m K) of tunnelling, which was calculated again with the walls' scattering added to the modes' widths. The values by axis within one grain include tunnelling.", "Tunnelling isn't calculated again for the mean values without four-phonon scattering and with one isotope of each element, but is held at 0.08 W/(m K).", "By the fitted force constants, the lowest optical mode at Γ is 37 cm⁻¹, with 40% of its kinetic energy on Cs, 33% on Ho and 26% on Se (17% on Se2); and the lowest mode of the waves that double the cell, at the zone-boundary point q = (1, 0, 0) ≡ (0, 1, 0), is 21 cm⁻¹, moving the atoms mostly along c, with 45% of its kinetic energy on Se (26% on Se2 and 19% on Se1), 39% on Ho and 13% on Zn. Under 40 cm⁻¹ the fit can be off by tens of cm⁻¹, and can hide a weak instability. A mode can be low because its atoms are heavy, so these shares needn't show which atom is held most loosely.", "A separate calculation of its harmonic spectrum, by frozen waves, found no imaginary mode at its own wavevectors."]}, "run_times": {"this_property": ["Drawing of randomly displaced supercells: 2 s on 4 vCPUs (AMD EPYC).", "Our DFT code, r²SCAN+rVV10 single point, 122 runs: from 8 s (36 atoms, 2×2×2 k-mesh) to 72 s (60 atoms, 18 k-points) on 16 vCPUs (AMD EPYC), summing to 44 min.", "Our DFT code, r²SCAN DFPT permittivity and Born charges with their ground state (12 atoms, 81 k-points, 768-point k-mesh for the field's response in a reduced basis): 4.8 min on 16 vCPUs (AMD EPYC).", "phono3py and FourPhonon, phonon Boltzmann transport with three-phonon scattering and randomly sampled four-phonon processes, after a fit of force constants to given forces (12 atoms, 750 three-phonon q-points): 4.5 min on 16 vCPUs (AMD EPYC).", "Together these used 14 vCPU-hours."]}}